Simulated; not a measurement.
{"formula": "YCuSnTe3", "space_group": "Cmcm", "property": "orbital make-up of the electronic states", "method": {"name": "r²SCAN+rVV10, with Löwdin's projections of the states", "program": "our DFT code", "known_error": "In our tests on 61 crystals, our DFT code and VASP agreed within 0.05 eV on a centre and 1 point on a share nine times in ten, but another choice of orbitals often changes a share by 10 to 60% of itself, and typically moves a centre by 0.1 eV, or by 0.3 for an early metal's d and 0.7 for a metal's p."}, "notes": ["Our DFT code projects the states on free atoms' orbitals, made orthogonal by Löwdin's method, and our own script averages over energy, so counts and shares are approximate.", "A shell's centre is the mean energy of the middle 80% of its filled states, over all its element's atoms, and its marks are the means around their 10% and 90% points. Its count includes its share of the bonds, so a formally empty shell has one too.", "Energies are from the valence-band top, and states are counted down to −12 eV, or −17 for Y 4d, Sn 5s, Sn 5p, Te 5s and Te 5p. A shell may have gaps between its marks, so its centre is a mean and needn't be a level. Weight in a distant band can pull a mark far out, and the centre too.", "The shares of the highest filled and the lowest empty state are means over any states that are degenerate with them. Those within 0.3 eV can differ, since a flatter band nearby can outweigh that state.", "The rest of the states lies in shells that aren't named, such as most elements' outer s, or in no orbital, as between the atoms. Most metals' empty p shells aren't projected on, so their neighbours' counts and shares take in part of that weight.", "The d shell of Y is wide enough to take in part of the neighbours' states, so its weight in the filled states can be too high.", "These states are calculated without spin–orbit coupling, which would split Sn 5p and Te 5p.", "The remaining notes are on the crystal's structure and ground state.", "r²SCAN+rVV10 puts Cu's and Ag's filled d levels too high, so such a compound's gap is typically 0.6 to 1.1 eV too narrow, and can close.", "With spin–orbit coupling a gap in r²SCAN+rVV10 is usually too narrow, so it needn't be nearer the real one than the gap without."], "values": {"filled_shells": {"Y 4d": {"electrons_per_atom": 2.0, "centre_eV": null, "lower_mark_eV": null, "upper_mark_eV": -0.9}, "Cu 3d": {"electrons_per_atom": 9.8, "centre_eV": -2.33, "lower_mark_eV": -3.3, "upper_mark_eV": -1.1}, "Sn 5s": {"electrons_per_atom": 1.9, "centre_eV": -6.32, "lower_mark_eV": -8.8, "upper_mark_eV": -1.6}, "Sn 5p": {"electrons_per_atom": 1.7, "centre_eV": null, "lower_mark_eV": null, "upper_mark_eV": -1.5}, "Te 5s": {"electrons_per_atom": 1.8, "centre_eV": -11.25, "lower_mark_eV": -11.9, "upper_mark_eV": -8.3}, "Te 5p": {"electrons_per_atom": 4.6, "centre_eV": -2.71, "lower_mark_eV": -4.9, "upper_mark_eV": -0.8}}, "shares_within_0.3_eV_of_the_valence_band_top_percent": {"Te 5p": 64, "Cu 3d": 19, "Y 4d": 6, "Sn 5s": 5, "Sn 5p": 3, "Te 5s": 1, "the rest": 3}, "shares_within_0.3_eV_of_the_conduction_band_bottom_percent": {"Sn 5p": 48, "Y 4d": 25, "Te 5p": 12, "Cu 3d": 2, "Te 5s": 1, "Sn 5s": 1, "the rest": 12}, "shares_of_the_highest_filled_state_percent": {"Te 5p": 74, "Cu 3d": 24, "the rest": 2}, "shares_of_the_lowest_empty_state_percent": {"Sn 5p": 50, "Y 4d": 22, "Te 5p": 10, "Cu 3d": 3, "the rest": 14}}, "structure": {"cell": {"a": 4.231, "b": 14.328, "c": 11.134}, "sites": [["Y", "4a", 0, 0, 0], ["Cu", "4c", 0, 0.4721, 0.25], ["Sn", "4c", 0, 0.7654, 0.25], ["Te", "4c", 0, 0.0857, 0.25], ["Te", "8f", 0, 0.3547, 0.0683]], "relaxed_in": "r²SCAN+rVV10", "starting_structure": "a calculated one from the Open Quantum Materials Database"}, "ground_state": {"method": "r²SCAN+rVV10", "program": "our DFT code", "energy_above_hull_meV_per_atom": 49, "magnetic_order": "none"}, "notes_on_the_results": {"notes": ["Part of Y 4d lies far down, among the s bands, which pull its lower mark down to −9.5 eV, and can pull its centre too, which comes out at −3.04 eV, so neither is given as a value.", "Part of Sn 5p lies far down, among the s bands, which pull its lower mark down to −10.6 eV, and can pull its centre too, which comes out at −4.09 eV, so neither is given as a value."]}, "run_times": {"this_property": ["Our DFT code, r²SCAN+rVV10 single point with density of states (12 atoms, 147 k-points, 980-point k-mesh for the density of states): 45 s on 16 vCPUs (AMD EPYC)."]}}